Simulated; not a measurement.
{"formula": "Ba2TiSi2O8", "space_group": "P4bm", "property": "point defect", "of": {"defect": "O vacancy", "site": ["O", "2a", 0, 0, 0.7833]}, "method": {"name": "r²SCAN supercell at one k-point, searched from several starting structures in PBEsol, corrected for its size, and set against HSE06's band edges", "program": "VASP 6.6.1, with our DFT code for the band edges and the permittivity, and pydefect 0.10.1 for the correction", "known_error": "Seven anion vacancies' levels were 0.6 eV from measured ones on average; formation energies were 0.5 eV off for Schottky and Frenkel pairs, nearly all in halides, and a like calculation of neutral oxygen vacancies was 0.8 eV off."}, "notes": ["Only the nearest neighbours are listed, so longer bonds may be left out. In such a compound of Ti, HSE06's gap may be too wide as well as too narrow, and the levels' depths err with it. The edges' error also passes into the formation energies of charged states, and of those with a shallow or localised carrier.", "The remaining notes are on the crystal's structure and ground state.", "In a wide-gap oxide of Ti, V, Nb, Ta, Mo or W, the gap in r²SCAN is typically 0 to 15% below the measured edge of absorption, by our tests."], "caution": "Some of these results are doubtful; see the notes after them.", "structure": {"cell": {"a": 8.552, "c": 5.214}, "sites": [["Ba", "4c", 0.1731, 0.6731, 0], ["Ti", "2a", 0, 0, 0.4596], ["Si", "4c", 0.3719, 0.8719, 0.4831], ["O", "2a", 0, 0, 0.7833], ["O", "2b", 0.5, 0, 0.3673], ["O", "4c", 0.3736, 0.8736, 0.7884], ["O", "8d", 0.0772, 0.2073, 0.3518]], "relaxed_in": "r²SCAN", "starting_structure": "a measured one from the Crystallography Open Database"}, "values": {"host_band_gap_eV": 5.85, "stable_charges": [2, 1, 0], "further_charges_may_be_stable": true, "transition_levels": [{"charges": "+2/+1", "above_valence_band_eV": 3.96, "below_conduction_band_eV": 1.89}, {"charges": "+1/0", "above_valence_band_eV": 4.88, "below_conduction_band_eV": 0.96}], "formation_energy_with_fermi_level_at_valence_band_top_eV": {"+2": -7.52, "+1": -3.56, "0": 1.33}, "formation_energy_with_fermi_level_in_mid_gap_eV": -1.67, "growth_for_these_energies": {"favours_the_defect": "most", "chemical_potentials_from_elements_at_0_K_eV": {"O": -4.57}, "in_equilibrium_with": ["solid BaSiO₃ from the Materials Project", "solid BaTiO₃ from the Materials Project", "solid Ti₅Si₃O (structure by analogy)"]}, "opposite_growth": {"chemical_potentials_from_elements_at_0_K_eV": {"O": -1.1}, "in_equilibrium_with": ["O₂ gas at 1000 K and 1 bar"], "adds_to_formation_energy_eV": 3.47}, "unpaired_electrons": {"+2": 0, "+1": 1, "0": 0}, "capture_of_a_carrier": {"charge_before": 1, "captures": "hole", "zero_phonon_line_eV": 3.96, "relaxation_energy_eV": 0.82, "mean_phonon_energy_meV": 91, "huang_rhys_factor": 9.1, "classical_barrier_to_nonradiative_capture_eV": 3.0, "emission_peak_if_radiative_eV": 3.14, "emission_width_at_300_K_eV": 0.66}}, "ground_state": {"method": "r²SCAN", "program": "our DFT code", "energy_above_hull_meV_per_atom": 0, "magnetic_order": "none"}, "notes_on_the_results": {"notes": ["Charges from +2 to 0 were calculated, in a supercell of 52 atoms whose images lie 10.0 Å apart. There, at one mean-value k-point, away from Γ, VASP relaxed eight defect structures with PBEsol, and then, with r²SCAN, the best at each charge that the defect held. A relaxation stops, often at its first step in the second functional, once it is predicted to gain under 4 meV more in the first or 8 meV in the second, and that gain is counted. One that runs out of steps may have up to 50 meV left. The size correction (after Kumagai and Oba) uses a static permittivity of 8.1 to 16.4 by axis. Of three sites it is on the one that is lowest at a charge of +2, by 2.89 and 4.59 eV in PBEsol. Its other charges were started only there, and on another site its levels may differ. Of the four sites that O has, only three were calculated.", "Aligned by the mean electrostatic potential, HSE06's valence-band top lies 0.80 eV below r²SCAN's, and its conduction-band bottom 0.70 eV above r²SCAN's, whose gap is 4.36 eV with the supercell's settings. Unless it is said below, a deep level stays put while those edges move, so its depth changes by that edge's shift.", "At a charge of +2, one Ti atom nearby moves 1.3 Å away from the site, and then has 5 O at 1.90 Å. At a charge of +1, with one unpaired electron and 88% of the atoms' spin on two Ti, one Ti atom nearby moves 1.3 Å away from the site, and then has 5 O at 1.87 to 1.95 Å. At a charge of 0, its nearest Ti (at first 1.69 Å away) moves about 0.25 Å outwards.", "At a charge of +1 the defect can capture a hole from the valence-band top, which frees 3.96 eV. The atoms then move, by 1.8 amu^½ Å in mass-weighted distance, and give 0.82 eV to phonons, so the emission peaks at 3.14 eV. Of that relaxation, 0.41 eV is the correction for the cell's size, mostly for the ions' polarisation beyond it. The motion and its forces are only those within the cell. By the forces that set off that motion, the phonons' mean energy is 91 meV, and so the Huang–Rhys factor is 9.1. That makes the band 0.64 eV wide at half its height in the cold, and 0.66 eV at 300 K. The two states' parabolas cross 3.0 eV up, which is the classical barrier to capture without light. Any error in HSE06's gap passes into these energies. Stiff modes rule the phonons' mean energy, so the Huang–Rhys factor is a lower bound. The hole is taken from its band's edge, though by this method it first traps itself in this crystal, by 0.80 eV, which would lower the zero-phonon line by as much. In our tests in GaN, this method's emission peaks were 0.15 to 0.9 eV too low.", "No run was made at a negative charge, since the search stops where PBEsol shows no level of the defect's own for more electrons, so such a state isn't ruled out.", "O₂ is taken as no richer than at 1000 K and 1 bar, and all else is at 0 K. With the Fermi level less than 3.76 eV above the valence-band top its energy is below zero, so it would form until it had pushed the Fermi level back."]}, "run_times": {"this_property": ["Our DFT code, r²SCAN single point (26 atoms, 24 k-points): 9 s on 4 vCPUs (Intel Xeon 6975P-C).", "Our DFT code, HSE06 single point with band energies (26 atoms, 16 k-points, bands at 5 k-points): 2.0 min on 16 vCPUs (AMD EPYC).", "Our DFT code, r²SCAN single point with band energies (26 atoms, 54 k-points, bands at 4 k-points): 25 s on 4 vCPUs (Intel Xeon 6975P-C).", "Our DFT code, r²SCAN DFPT Γ-point phonons, permittivity and Born charges with their ground state (26 atoms, 24 k-points, further k-points of its own for the field's response): 98 s on 16 vCPUs (AMD EPYC).", "pydefect, finite-size charge corrections, 10 runs: 2 to 3 s each on 4 vCPUs, summing to 21 s.", "Its runs, timed or not, include those on the perfect crystal, and any on an element, but not those behind its hull of competing phases."]}}